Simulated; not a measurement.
{"formula": "CsCd(SCN)3", "space_group": "P2_1/c", "property": "elastic stiffness", "method": {"name": "r²SCAN, from the stresses under strains of about 1% with the atoms relaxed, at 0 K", "program": "dft", "known_error": "In our tests of r²SCAN on semiconductors and insulators without moments, the bulk modulus was typically 6% from the measured one (167 crystals), and the shear modulus 4%, mostly too high (57)."}, "notes": ["The constants are the independent ones, in Voigt's notation, with x along a and y in the plane of a and b.", "The first three moduli are a polycrystal's, as Hill's means of Reuss's and Voigt's bounds, and they give the sound speeds and the Debye temperature. The hydrostatic bulk modulus is a single crystal's, in the limit of zero pressure. The minimum conductivity is Cahill's estimate of what vibrations alone would carry in the same solid fully disordered, at high temperature, and isn't the crystal's.", "An elastically stable crystal can still have unstable vibrations.", "The remaining notes are on the crystal's structure and ground state.", "The gap in r²SCAN is typically 20 to 30% too narrow, by our tests."], "values": {"bulk_modulus_GPa": 12.0, "shear_modulus_GPa": 6.6, "young_modulus_GPa": 16.6, "poisson_ratio": 0.27, "elastically_stable": true, "elastic_constants_GPa": {"C11": 36.3, "C12": 10.8, "C13": 4.1, "C22": 19.0, "C23": 6.9, "C33": 15.8, "C44": 6.2, "C55": 5.2, "C66": 9.0, "C15": 4.5, "C25": -1.8, "C35": 0.3, "C46": -0.2}, "density_g_per_cm3": 2.81, "hydrostatic_bulk_modulus_GPa": 11.2, "bulk_modulus_bounds_GPa": [11.2, 12.7], "shear_modulus_bounds_GPa": [5.7, 7.4], "universal_anisotropy_index": 1.6, "bulk_over_shear_modulus": 1.83, "young_moduli_along_x_y_z_GPa": [24.0, 11.7, 13.1], "linear_compressibilities_along_x_y_z_per_TPa": [15.3, 25.7, 48.2], "longitudinal_sound_speed_km_per_s": 2.71, "transverse_sound_speed_km_per_s": 1.53, "mean_sound_speed_km_per_s": 1.7, "debye_temperature_K": 179, "minimum_lattice_thermal_conductivity_W_per_m_K": 0.4}, "structure": {"cell": {"a": 10.97, "b": 7.188, "c": 16.677, "beta": 131.17}, "sites": [["Cs", "4e", 0.1765, 0.0223, 0.6916], ["Cd", "2a", 0, 0, 0], ["Cd", "2d", 0.5, 0, 0.5], ["C", "4e", 0.1479, 0.5398, 0.7487], ["C", "4e", 0.2471, 0.221, 0.0015], ["C", "4e", 0.3225, 0.7201, 0.0908], ["N", "4e", 0.1174, 0.0334, 0.1745], ["N", "4e", 0.15, 0.2466, 0.5092], ["N", "4e", 0.1943, 0.7142, 0.546], ["S", "4e", 0.1905, 0.644, 0.8514], ["S", "4e", 0.3796, 0.1656, 0.9903], ["S", "4e", 0.5, 0.1225, 0.3415]], "relaxed_in": "r²SCAN", "starting_structure": "a measured one from the Crystallography Open Database"}, "ground_state": {"method": "r²SCAN", "program": "dft", "energy_above_hull_meV_per_atom": 199, "magnetic_order": "none"}, "run_times": {"this_property": ["r²SCAN relaxation in a fixed cell for the elastic constants, 9 runs (44 atoms, 24 k-points): from 21 s (1 step) to 2.2 min (6 steps) on 16 vCPUs, summing to 13 min."]}}